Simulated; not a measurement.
{"formula": "Li4Mn3TaS8", "space_group": "R-3m", "property": "band gap", "method": {"name": "HSE06, without phonons or spin–orbit coupling", "program": "dft", "known_error": "In our tests HSE06 left no gap in two magnets that are measured to have one of about 1 eV or more."}, "notes": ["The calculation keeps the crystal's symmetry, so it could miss a gap that needs orbitals or charges to order, or atoms to pair.", "The remaining notes are on the crystal's structure and ground state.", "Without a U, r²SCAN can turn an insulating sulfide or selenide with moments into a metal, as r²SCAN did GaV₄S₈ in our tests, though most such metals had no gap in HSE06 either.", "r²SCAN can give a metal moments that are too large, or that the real one lacks, and can choose the wrong order."], "caution": "The crystal's structure or ground state is in some doubt; see the notes after the results.", "values": {"band_gap_eV": 0.0}, "structure": {"cell": {"a": 7.234, "c": 17.951}, "sites": [["Li", "3a", 0, 0, 0], ["Li", "9e", 0.5, 0, 0], ["Mn", "9d", 0.5, 0, 0.5], ["Ta", "3b", 0, 0, 0.5], ["S", "6c", 0, 0, 0.2398], ["S", "18h", 0.1604, 0.8396, 0.5794]], "relaxed_in": "r²SCAN", "starting_structure": "a calculated one from the Alexandria database"}, "ground_state": {"method": "r²SCAN", "program": "dft", "energy_above_hull_meV_per_atom": 35, "band_gap_eV": 0.0, "band_gap_with_spin_orbit_eV": 0.0, "magnetic_order": "ferrimagnetic", "kind_of_order_is_decided_in_this_method": false}, "notes_on_the_results": {"notes": ["Neither spin has a gap at the Fermi level in HSE06.", "The remaining notes are on the crystal's structure and ground state.", "The magnetic order is undecided, since the lowest states are too close to rank with confidence."]}, "run_times": {"this_property": ["HSE06 single point with band energies (16 atoms, 4×4×4 k-mesh, bands at 6 k-points, spin-polarised): 1.9 min on 16 vCPUs (Intel Xeon).", "HSE06 single point with band energies (16 atoms, 4×4×4 k-mesh, bands at 6 k-points, spin-polarised): 1.7 min on 32 vCPUs (Intel Xeon).", "PBEsol+U single point, 2 runs (16 atoms, 2×2×2 k-mesh, spin-polarised): 14 to 16 s each on 4 vCPUs (Intel Xeon).", "PBEsol+U search for the lowest filling of the orbitals (16 atoms, 2×2×2 k-mesh, spin-polarised, light settings): 20 s on 4 vCPUs (Intel Xeon).", "Together these used 87 vCPU-minutes."]}}